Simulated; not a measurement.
{"formula": "La2MnFe2", "space_group": "C2/m", "property": "magnetocrystalline anisotropy and orbital moments", "method": {"name": "r²SCAN with spin–orbit coupling, in the projected form, by second variation, summed by tetrahedra, without the spins' canting", "program": "dft", "known_error": "On 20 ferromagnetic metals in our tests, given their measured structures and orders, it had the measured easy direction for 16 and the anisotropy constant within a factor of two for 10, but another order can reverse its sign. r²SCAN has no unique form for spins that can tilt. On 60 random magnets with small cells, in the DFT code but with smearing, older PAW data and coarser k-meshes, the spin–orbit part in its multicollinear form, which we trust less, differed from the projected form's by a median of 21%, and had the other sign for 6."}, "notes": ["These values belong to the calculated collinear order, which may well not be the real one, and another order would have others.", "The remaining notes are on the crystal's structure and ground state.", "r²SCAN puts the magnetic metals Cr, Fe and Co too low in energy beside many of their compounds, so one that has been made can seem unstable, most of all where that element is among its competing phases.", "r²SCAN can give a metal moments that are too large, or that the real one lacks, and can choose the wrong order."], "caution": "The crystal's structure or ground state is in some doubt; see the notes after the results.", "structure": {"cell": {"a": 10.197, "b": 4.638, "c": 5.279, "beta": 116.21}, "sites": [["La", "4i", 0.1973, 0, 0.6947], ["Mn", "2a", 0, 0, 0], ["Fe", "4i", 0.4964, 0, 0.2281]], "relaxed_in": "r²SCAN", "starting_structure": "a guess, made by putting other elements into a known structure and scaling its cell"}, "values": {"anisotropy_constant_MJ_per_m3": 0.4, "anisotropy_energy_meV_per_magnetic_atom": 0.092, "easy_axis": "b", "hard_axis": "[−0.01 0 1]", "direction_is_clear_of_the_k_point_error": true, "orbital_moments_μB": {"spins along b": {"La": -0.014, "Mn": -0.011, "Fe": 0.045}, "spins along [1 0 0.89]": {"La": -0.008, "Mn": 0.002, "Fe": 0.045}}}, "ground_state": {"method": "r²SCAN", "program": "dft", "energy_above_hull_meV_per_atom": 211, "magnetic_order": "antiferromagnetic"}, "notes_on_the_results": {"notes": ["In the calculated order, spins are parallel out to 2.62 Å, and opposed in all of the Fe–Fe pairs at 2.84 Å. The real crystal's pattern can be another.", "Spin–orbit coupling is added to the collinear state by second variation. In r²SCAN the spin moments within atomic spheres are La ±0.18, Mn ±3.70, Fe ±2.71 μB. The magnetic atoms are taken to be those of Mn and Fe.", "The easiest direction is b. Spins along [1 0 0.89] cost 0.092 meV per magnetic atom more, and along [−0.01 0 1], the hardest, 0.235. The barrier between the first two is K = 0.396 MJ/m³, to within about 0.026 from the k-points and how they are summed.", "In meV per magnetic atom, the energy along [1 0 0.89] less that along b is made of −0.021 from spin–orbit coupling in second variation with smearing, +0.012 from removing the smearing and +0.101 from the dipolar fields between the atoms (without a sample's shape). Half the change in each element's spin–orbit energy is La +0.024, Mn −0.037, Fe −0.020. That splits what two elements cause together equally between them, and would add up to the first part if second order were exact. Here the shares add up to −0.033, which is far from it, so they are at best a rough guide to which element causes the anisotropy.", "Orbital moments are means over a site's atoms, projected on orthogonalised (Löwdin) atomic orbitals, in second variation, and positive where parallel to the atom's spin.", "The dipolar part is summed over the spin density of the run without spin–orbit coupling. It leaves out each atom's field on itself, taking an atom to be all the points that lie nearest to it. With touching spheres as the atoms, it would be +0.104 meV per magnetic atom, in place of +0.101.", "In its projected form, r²SCAN sees the spin density only along the direction that is being tested, so a tilt of the spins away from that direction has no exchange field. Symmetry lets the spins cant when they lie along some of these directions. The projected form leaves out the energy of that canting, which can exceed the whole anisotropy, and reverse its sign.", "The finest k-mesh has 1,536 points. The directions' energies are summed on it by tetrahedra, which have no smearing but converge more slowly with the k-mesh. The density, the spin and orbital moments and the elements' shares have a Gaussian smearing of 0.1 eV. The PAW data and the cutoff, of 561 eV, are the defaults of the DFT code.", "The anisotropy is for 0 K, and includes the dipolar energy. We haven't tested the orbital moments against measurements. The anisotropy belongs to the distorted crystal, and can be quite different in space group Immm, with which the relaxation began.", "The remaining notes are on the crystal's structure and ground state.", "The crystal's relaxation began in space group Immm with 5 atoms in the primitive cell, and didn't keep that symmetry.", "Against the structure on which the magnetic orders were first compared, the lowest one's relaxation strains the crystal by up to 4.8% and shifts atoms by up to 0.05 Å."]}, "run_times": {"this_property": ["r²SCAN single point (10 atoms, 192 k-points, spin-polarised): 40 s on 8 vCPUs (Intel Xeon).", "NumPy and SciPy, dipolar sum over the spin density: 6 s on 8 vCPUs (Intel Xeon).", "r²SCAN single point with force-theorem magnetic anisotropy, continued from the converged state (10 atoms, 192 k-points, 1,536-point k-mesh for the non-self-consistent bands, spin-polarised): 11 min on 8 vCPUs (Intel Xeon).", "Together these used 97 vCPU-minutes."]}}